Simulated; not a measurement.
{"formula": "Ti", "space_group": "Fmmm", "property": "orbital make-up of the electronic states", "method": {"name": "r²SCAN, with Löwdin's projections of the states", "program": "our DFT code", "known_error": "In our tests on 61 crystals, our DFT code and VASP agreed within 0.05 eV on a centre and 1 point on a share nine times in ten, but another choice of orbitals often changes a share by 10 to 60% of itself, and typically moves a centre by 0.1 eV, or by 0.3 for an early metal's d and 0.7 for a metal's p."}, "notes": ["Our DFT code projects the states on free atoms' orbitals, made orthogonal by Löwdin's method, and our own script averages over energy, so counts and shares are approximate.", "A shell's centre is the mean energy of the middle 80% of its filled states, over all its element's atoms, and its marks are the means around their 10% and 90% points. Its count includes its share of the bonds, so a formally empty shell has one too.", "Energies are from the Fermi level, and states are counted down to −17 eV. A shell may have gaps between its marks, so its centre is a mean and needn't be a level. Weight in a distant band can pull a mark far out, and the centre too.", "Densities of states are of both spins, and are converged to about 5%, except beside narrow peaks and in dips. Those at the Fermi level are averaged over about 0.1 eV, so beside a steep edge they take in its tail.", "The rest of the states lies in shells that aren't named, such as most elements' outer s, or in no orbital, as between the atoms. Most metals' empty p shells aren't projected on, so their neighbours' counts and shares take in part of that weight.", "The remaining notes are on the crystal's structure and ground state.", "A non-collinear magnetic order, of which none was calculated, may be lower.", "r²SCAN can give a metal moments that are too large, or that the real one lacks, and can choose the wrong order."], "caution": "The crystal's structure or ground state is in some doubt; see the notes after the results.", "values": {"filled_shells": {"Ti 3d": {"electrons_per_atom": 3.0, "centre_eV": -1.05, "lower_mark_eV": -2.3, "upper_mark_eV": -0.3}}, "states_at_the_fermi_level_per_eV_per_atom": 1.12, "mean_states_per_eV_per_atom_in_ranges_from_the_fermi_level": {"−1.5 to 0 eV": 1.51, "−0.3 to 0 eV": 1.33, "0 to 0.3 eV": 1.01, "0 to 1.5 eV": 1.22}, "shares_at_the_fermi_level_percent": {"Ti 3d": 81, "the rest": 19}, "states_at_the_fermi_level_per_eV_per_atom_of_its_element": {"Ti 3d": 0.91}}, "structure": {"cell": {"a": 3.406, "b": 4.308, "c": 4.805}, "sites": [["Ti", "4a", 0, 0, 0]], "relaxed_in": "r²SCAN", "starting_structure": "a calculated one from the Materials Project"}, "ground_state": {"method": "r²SCAN", "program": "our DFT code", "energy_above_hull_meV_per_atom": 81, "magnetic_order": "antiferromagnetic"}, "notes_on_the_results": {"notes": ["Within 1.5 eV of the Fermi level the density of states, per eV and atom and averaged over about 0.1 eV, is highest (2.36) at −0.65 eV. It stays above half of that from −0.93 to −0.08 eV. Within 1.5 eV of the Fermi level it is lowest (0.61) at the upper end of that range.", "The remaining notes are on the crystal's structure and ground state.", "The crystal's relaxation began in space group Im-3m with 1 atom in the primitive cell, and didn't keep that symmetry.", "The crystal lies 81 meV per atom above another structure of this formula, one from the Materials Project in space group P6/mmm.", "Against the structure on which the magnetic orders were first compared, the lowest one's relaxation strains the crystal by up to 7.8%."]}, "run_times": {"this_property": ["Our DFT code, r²SCAN single point with density of states (2 atoms, 1,352 k-points, 8,064-point k-mesh for the density of states, spin-polarised): 17 s on 4 vCPUs (AMD EPYC)."]}}